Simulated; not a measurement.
{"material": "amorphous La₂Si₂O₇ on InP", "family": "amorphous insulators on silicon, germanium and other cubic channels", "design": {"channel": "InP", "host": "La", "guest": "Si", "share": 0.5, "nitrogen": 0}, "what": "one cell of amorphous La₂Si₂O₇", "formula": "La18O63Si18", "method": "Quenched from the melt with the learned potential PET-MAD, which also gave the vibrations, and relaxed with its cell in r²SCAN (our DFT code). The gap with vibrations is from one snapshot, so its difference from the gap at rest is noisy. A gap is at Γ. It passes over one filled level for every 20 anions, and up to as many empty ones that are spread over fewer than ten atoms. The optical permittivity is from r²SCAN in VASP.", "check_against_measurements": {"summary": "This method failed its check, against internal photoemission from one group on 12 channels and photoemission from seven groups on silicon. Between channels, a change in the insulator's conduction edge over the channel's valence edge was 0.68 eV off (root mean square), where 0.5 was allowed and predicting no change gives 0.70. A change of insulator was 0.69 eV off for electrons, against 0.64, and 0.87 for holes, against 0.92. Without silica, both were about twice as far off as predicting no change. Against internal photoemission, the conduction edges of insulators other than silica lay 0.5 eV too low on silicon, on average, and 0.5 eV too high on germanium. Barriers for holes were 0.7 eV too high on average, and Al₂O₃'s and HfO₂'s on silicon 0.9 to 2.3 eV too high. Nine of the alloy channels weren't compared, SiGe among them. The channel's gap, which the barrier for electrons subtracts, is unchecked, as are the density, the permittivity and the bonds.", "properties": {}}, "caveats": ["By our own rule, a cell is partly crystallised if its cations' strongest Bragg peak is over half a perfect crystal's. Glassy ones have 0.15 to 0.4 of it, and some lie between.", "The hybrid's gaps of these glasses can miss those of real films by about 2 eV either way. Silica's is 9.9 eV against a measured 8.9 (Afanas'ev and Stesmans, 2000)."], "quench_ps": 13.8, "partly_crystallised": false, "density_g_cm3": 4.428, "optical_permittivity_zz": 3.145, "gap_ev": {"r2scan": 4.515, "hse06": 5.571, "dielectric_dependent_pbe0": 6.921, "dielectric_dependent_pbe0_with_vibrations": 7.013}, "cations": {"La": {"anions_around": 7.278, "median_bond_angstrom": 2.505}, "Si": {"anions_around": 4.0, "median_bond_angstrom": 1.633}}, "largest_force_left_ev_angstrom": 0.044, "structure_from_learned_potential": {"lattice_angstrom": [[11.44, 0.0, 0.0], [0.0, 11.44, 0.0], [0.0, 0.0, 11.44]], "sites_fractional": [["La", 0.6504, 0.834, 0.6223], ["O", 0.2633, 0.4297, 0.4471], ["O", 0.3821, 0.1787, 0.0919], ["Si", 0.2249, 0.1655, 0.6263], ["La", 0.2099, 0.8621, 0.5216], ["Si", 0.6498, 0.0507, 0.1634], ["Si", 0.3649, 0.3376, 0.492], ["La", 0.9158, 0.457, 0.8796], ["O", 0.9411, 0.8264, 0.1315], ["O", 0.3937, 0.8234, 0.3724], ["O", 0.2373, 0.9454, 0.1491], ["Si", 0.4875, 0.1764, 0.9986], ["O", 0.8704, 0.3754, 0.4352], ["O", 0.4314, 0.1156, 0.8831], ["O", 0.3107, 0.5408, 0.6932], ["Si", 0.7459, 0.132, 0.5336], ["Si", 0.5716, 0.4444, 0.6286], ["O", 0.8828, 0.948, 0.95], ["La", 0.2586, 0.5388, 0.9121], ["Si", 0.0845, 0.3161, 0.0827], ["O", 0.8905, 0.8769, 0.7334], ["O", 0.9647, 0.2318, 0.8203], ["O", 0.1387, 0.3799, 0.8085], ["O", 0.5263, 0.9574, 0.5344], ["Si", 0.8346, 0.3723, 0.5711], ["La", 0.0115, 0.1986, 0.3794], ["O", 0.5933, 0.7082, 0.4643], ["O", 0.054, 0.7455, 0.6448], ["Si", 0.9469, 0.8331, 0.6113], ["La", 0.1054, 0.5362, 0.6324], ["La", 0.3268, 0.3681, 0.1941], ["O", 0.9574, 0.3705, 0.0634], ["O", 0.1238, 0.2147, 0.9803], ["O", 0.3937, 0.5441, 0.0664], ["La", 0.0232, 0.6136, 0.1586], ["La", 0.6344, 0.3269, 0.342], ["O", 0.7864, 0.0082, 0.1537], ["La", 0.2638, 0.0316, 0.9702], ["O", 0.6167, 0.1855, 0.5095], ["O", 0.4855, 0.4107, 0.5212], ["La", 0.7741, 0.608, 0.3954], ["O", 0.5435, 0.5761, 0.6733], ["O", 0.2786, 0.894, 0.8065], ["O", 0.4041, 0.8588, 0.9873], ["O", 0.1716, 0.6954, 0.0279], ["Si", 0.1021, 0.2496, 0.8389], ["Si", 0.626, 0.3196, 0.8527], ["O", 0.7314, 0.7894, 0.2877], ["O", 0.0782, 0.5937, 0.8171], ["O", 0.0408, 0.0344, 0.2629], ["O", 0.7156, 0.4925, 0.2471], ["O", 0.6038, 0.1039, 0.0407], ["Si", 0.2644, 0.5663, 0.3926], ["O", 0.5721, 0.9331, 0.199], ["O", 0.7157, 0.8175, 0.0597], ["Si", 0.6406, 0.8043, 0.1825], ["La", 0.842, 0.0761, 0.8006], ["O", 0.4115, 0.6998, 0.8155], ["O", 0.1767, 0.4219, 0.0564], ["O", 0.8183, 0.2355, 0.6102], ["O", 0.6728, 0.1915, 0.8214], ["O", 0.399, 0.2556, 0.3841], ["O", 0.1845, 0.1556, 0.7669], ["O", 0.0106, 0.9325, 0.5304], ["O", 0.3025, 0.0514, 0.6001], ["O", 0.117, 0.2043, 0.5474], ["Si", 0.4055, 0.8435, 0.8467], ["O", 0.4043, 0.5988, 0.387], ["La", 0.0203, 0.7689, 0.8889], ["La", 0.9154, 0.8783, 0.3387], ["O", 0.5455, 0.7035, 0.1703], ["La", 0.5984, 0.5176, 0.083], ["O", 0.5511, 0.3534, 0.7332], ["La", 0.4516, 0.038, 0.3718], ["O", 0.1963, 0.6471, 0.4819], ["O", 0.1338, 0.8354, 0.3229], ["O", 0.7278, 0.0303, 0.6327], ["Si", 0.4124, 0.6347, 0.6885], ["O", 0.2189, 0.5616, 0.261], ["O", 0.1168, 0.2723, 0.2129], ["Si", 0.165, 0.9642, 0.2694], ["O", 0.3266, 0.2715, 0.6123], ["O", 0.9442, 0.664, 0.3282], ["O", 0.2444, 0.0279, 0.3687], ["O", 0.621, 0.1388, 0.2666], ["O", 0.8395, 0.7779, 0.5335], ["O", 0.7081, 0.4256, 0.8914], ["O", 0.9125, 0.4486, 0.6581], ["La", 0.503, 0.0956, 0.6869], ["O", 0.8273, 0.0983, 0.4244], ["O", 0.7013, 0.4396, 0.5701], ["La", 0.3364, 0.7406, 0.1514], ["O", 0.5289, 0.3092, 0.9591], ["O", 0.4038, 0.7315, 0.5832], ["Si", 0.8361, 0.8968, 0.0708], ["O", 0.5202, 0.377, 0.1969], ["O", 0.5176, 0.8988, 0.7766], ["Si", 0.4561, 0.72, 0.444], ["O", 0.9137, 0.6276, 0.9811]]}, "structure_after_r2scan": {"lattice_angstrom": [[11.297, 0.241, 0.212], [0.241, 11.422, 0.022], [0.212, 0.022, 11.674]], "sites_fractional": [["La", 0.6474, 0.8314, 0.621], ["O", 0.2654, 0.4344, 0.4499], ["O", 0.3769, 0.1826, 0.093], ["Si", 0.2238, 0.1676, 0.627], ["La", 0.2038, 0.8643, 0.5185], ["Si", 0.6469, 0.0501, 0.1633], ["Si", 0.3678, 0.3401, 0.4965], ["La", 0.9165, 0.4653, 0.877], ["O", 0.9501, 0.8282, 0.1311], ["O", 0.3944, 0.8279, 0.3787], ["O", 0.2461, 0.9444, 0.1567], ["Si", 0.4851, 0.1783, 0.9987], ["O", 0.8829, 0.3742, 0.4404], ["O", 0.4322, 0.1142, 0.8889], ["O", 0.3142, 0.5345, 0.6901], ["Si", 0.7469, 0.1357, 0.5397], ["Si", 0.5718, 0.4444, 0.6286], ["O", 0.8978, 0.9507, 0.9492], ["La", 0.265, 0.5277, 0.91], ["Si", 0.0838, 0.3189, 0.083], ["O", 0.8794, 0.8712, 0.7327], ["O", 0.9605, 0.2318, 0.827], ["O", 0.1332, 0.379, 0.8159], ["O", 0.534, 0.9619, 0.5323], ["Si", 0.8411, 0.3713, 0.5736], ["La", 0.0174, 0.1923, 0.3843], ["O", 0.5948, 0.7067, 0.4657], ["O", 0.0564, 0.7488, 0.6454], ["Si", 0.9415, 0.8314, 0.6109], ["La", 0.1104, 0.5345, 0.6311], ["La", 0.3257, 0.3657, 0.199], ["O", 0.9587, 0.3845, 0.0608], ["O", 0.121, 0.2153, 0.9812], ["O", 0.3995, 0.5418, 0.0631], ["La", 0.0239, 0.6122, 0.1456], ["La", 0.637, 0.318, 0.3446], ["O", 0.788, 0.0098, 0.1514], ["La", 0.2615, 0.0351, 0.9826], ["O", 0.6162, 0.1954, 0.5218], ["O", 0.4861, 0.4123, 0.5255], ["La", 0.7782, 0.6018, 0.391], ["O", 0.5442, 0.5789, 0.6717], ["O", 0.2539, 0.894, 0.8226], ["O", 0.4, 0.8542, 0.9808], ["O", 0.1789, 0.6887, 0.0203], ["Si", 0.0987, 0.2479, 0.8421], ["Si", 0.6227, 0.3207, 0.8523], ["O", 0.731, 0.7843, 0.2805], ["O", 0.0885, 0.5946, 0.8117], ["O", 0.035, 0.0318, 0.2599], ["O", 0.7148, 0.4847, 0.254], ["O", 0.6046, 0.1097, 0.0446], ["Si", 0.2669, 0.57, 0.3913], ["O", 0.5706, 0.9321, 0.1929], ["O", 0.7273, 0.8221, 0.056], ["Si", 0.6458, 0.8031, 0.1746], ["La", 0.8434, 0.0758, 0.798], ["O", 0.3949, 0.6989, 0.8093], ["O", 0.1818, 0.4188, 0.0599], ["O", 0.8231, 0.2345, 0.613], ["O", 0.6695, 0.1899, 0.822], ["O", 0.4034, 0.2563, 0.3904], ["O", 0.1858, 0.1556, 0.7668], ["O", 0.9999, 0.9332, 0.5302], ["O", 0.3036, 0.0513, 0.5953], ["O", 0.114, 0.21, 0.5543], ["Si", 0.3885, 0.8415, 0.844], ["O", 0.408, 0.6016, 0.3859], ["La", 0.0367, 0.7742, 0.8768], ["La", 0.9137, 0.8738, 0.3355], ["O", 0.5535, 0.7028, 0.158], ["La", 0.6023, 0.5068, 0.0879], ["O", 0.5496, 0.3587, 0.7361], ["La", 0.4469, 0.036, 0.3773], ["O", 0.1931, 0.6508, 0.4802], ["O", 0.1361, 0.8368, 0.3266], ["O", 0.7278, 0.0316, 0.6343], ["Si", 0.4074, 0.6343, 0.6852], ["O", 0.226, 0.5629, 0.262], ["O", 0.1098, 0.272, 0.2105], ["Si", 0.1639, 0.9646, 0.2719], ["O", 0.3253, 0.2727, 0.6139], ["O", 0.9466, 0.6615, 0.3188], ["O", 0.2311, 0.0359, 0.3696], ["O", 0.6142, 0.1318, 0.2707], ["O", 0.8413, 0.7714, 0.5336], ["O", 0.7066, 0.4215, 0.8919], ["O", 0.9152, 0.4479, 0.6581], ["La", 0.5001, 0.0983, 0.6888], ["O", 0.8248, 0.1066, 0.4247], ["O", 0.7045, 0.4389, 0.5705], ["La", 0.3392, 0.7344, 0.1424], ["O", 0.5211, 0.3116, 0.9575], ["O", 0.3962, 0.7304, 0.5812], ["Si", 0.8459, 0.9002, 0.0683], ["O", 0.522, 0.3695, 0.2004], ["O", 0.496, 0.8969, 0.7664], ["Si", 0.4565, 0.7199, 0.4452], ["O", 0.9202, 0.6346, 0.9746]]}, "run_times": ["r²SCAN and HSE06 on the channel's crystal in our DFT code (8 atoms): 28 s on 16 vCPUs (AMD EPYC).", "melt, quench and vibrations of the glass with PET-MAD, 6 runs (99 atoms): 2,179 to 2,580 s each on 4 vCPUs (AMD EPYC).", "r²SCAN relaxation of the glass in our DFT code, 6 runs (99 atoms): 121 to 336 s each on 16 vCPUs (AMD EPYC, Intel Xeon).", "levels of the glass in our DFT code, once with HSE06 and twice with dielectric-dependent PBE0, 6 runs (99 atoms): 197 to 767 s each on 16 vCPUs (AMD EPYC, Intel Xeon).", "melt and quench of the insulator on the channel with PET-MAD, 10 runs (243 atoms): 645 to 1,238 s each on 16 vCPUs (AMD EPYC, Intel Xeon).", "r²SCAN relaxation of the stack in our DFT code, 10 runs (243 atoms): 267 to 390 s each on 16 vCPUs (AMD EPYC, Intel Xeon)."]}